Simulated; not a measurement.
{"formula": "Pb2BrF3", "space_group": "C2/m", "property": "effective masses", "method": {"name": "r²SCAN without spin–orbit coupling or phonons, as the bare bands' conductivity masses, averaged over each edge's carriers at 300 K", "program": "The DFT code and BoltzTraP2 26.3.1"}, "notes": ["A carrier's mass is the harmonic mean over directions.", "The distance to the next band is the least at one k-point, among the states within 0.1 eV of the edge.", "Spin–orbit coupling on its heavy atoms can change the masses markedly.", "Coordinates of k are in the reciprocal axes of the conventional cell.", "The remaining notes are on the crystal's structure and ground state.", "Without spin–orbit coupling, the gap in r²SCAN of a halide of Tl or Pb is typically about 10% too narrow.", "With spin–orbit coupling a gap in r²SCAN is usually too narrow, so it needn't be nearer the real one than the gap without."], "caution": "Some of these results are doubtful; see the notes after them.", "values": {"electron_mass_mₑ": 0.69, "electron_masses_by_direction_mₑ": {"along b": 0.5, "at 6° from the normal to the ab plane": 0.7, "at 6° from a": 1.1}, "electron_density_of_states_mass_mₑ": 0.71, "effective_density_of_conduction_states_at_300_K_per_cm3": 1.5e+19, "conduction_bottom_at": "Γ", "distance_to_the_next_conduction_band_eV": 0.52, "hole_mass_mₑ": 4.6, "hole_masses_by_direction_mₑ": {"along b": 3.3, "at 10° from the normal to the bc plane": 5.2, "at 10° from c": 6.6}, "hole_density_of_states_mass_mₑ": 7.5, "effective_density_of_valence_states_at_300_K_per_cm3": 5.2e+20, "valence_top_at": "near k = (0.41, 0, −0.06)", "distance_to_the_next_valence_band_eV": 0.0}, "structure": {"cell": {"a": 16.726, "b": 4.313, "c": 7.861, "beta": 119.78}, "sites": [["Pb", "4i", 0.0211, 0, 0.2735], ["Pb", "4i", 0.2953, 0, 0.765], ["Br", "4i", 0.3571, 0, 0.2588], ["F", "4i", 0.0908, 0, 0.05], ["F", "4i", 0.1933, 0, 0.4206], ["F", "4i", 0.4387, 0, 0.7748]], "relaxed_in": "r²SCAN", "starting_structure": "a calculated one from the Alexandria database"}, "ground_state": {"method": "r²SCAN", "program": "dft", "energy_above_hull_meV_per_atom": 16, "magnetic_order": "none"}, "notes_on_the_results": {"notes": ["The remaining notes are on the crystal's structure and ground state.", "Started from a learned potential's guess instead, DFT relaxes the crystal into another form, with space group C2/m and 20.29 Å³ per atom, which is 4 meV per atom lower."], "on_the_method": {"known_error": "We have no test on bands as narrow as its holes', whose masses depend strongly on the functional, and whose real carriers often hop as small polarons."}}, "run_times": {"this_property": ["r²SCAN single point with band energies, 5 runs (12 atoms, 48 k-points): from 5 s (bands at 72 k-points) to 19 s (bands at 320 k-points) on 16 vCPUs (Intel Xeon), summing to 56 s.", "r²SCAN single point with band energies (12 atoms, 48 k-points, bands at 1 k-point): 8 s on 4 vCPUs (Intel Xeon).", "BoltzTraP2, band interpolation and Boltzmann transport (12 atoms, 6 bands, 528 irreducible k-points): 5 s on 4 vCPUs (AMD EPYC).", "Together these used 16 vCPU-minutes."]}}